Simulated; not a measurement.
{"formula": "Cs3RbZn2Sn2", "space_group": "Pm", "property": "spin–orbit splittings at the band edges", "method": {"name": "r²SCAN with spin–orbit coupling", "program": "dft", "known_error": "In our tests on 11 semiconductors with no atom heavier than tellurium, r²SCAN's split-off energies were typically 5% under the measured ones (in Carrier and Wei, arXiv:cond-mat/0403409), while its gaps are usually too narrow, and its spin splittings have had only one test against measurement (Sakano et al., arXiv:1205.3005)."}, "notes": ["The bands, and so the gap, were made self-consistent with spin–orbit coupling, with no atom moved."], "caution": "The crystal's structure or ground state is in some doubt; see the notes after the results.", "structure": {"cell": {"a": 6.953, "b": 6.975, "c": 7.579, "beta": 110.71}, "sites": [["Cs", "1a", 0, 0, 0], ["Cs", "1a", 0.3461, 0, 0.6827], ["Cs", "1b", 0.0625, 0.5, 0.3336], ["Rb", "1b", 0.7264, 0.5, 0.6553], ["Zn", "2c", 0.5301, 0.2493, 0.172], ["Sn", "1a", 0.7456, 0, 0.4109], ["Sn", "1b", 0.3289, 0.5, 0.925]], "relaxed_in": "r²SCAN", "starting_structure": "a calculated one from the Open Quantum Materials Database"}, "values": {"r²SCAN_gap_without_the_coupling_eV": 0.76, "r²SCAN_gap_with_the_coupling_eV": 0.77, "valence_top_at": "Γ", "conduction_bottom_at": "Γ", "valence_spin_splitting_meV": 0, "valence_spin_splitting_coefficient_α_eV_Å": 0.07, "conduction_spin_splitting_meV": 6, "conduction_spin_splitting_coefficient_α_eV_Å": 0.12}, "ground_state": {"method": "r²SCAN", "program": "dft", "energy_above_hull_meV_per_atom": 1, "magnetic_order": "none"}, "notes_on_the_results": {"notes": ["Without the coupling, neither edge is a threefold level that lies clear of the other bands, so no split-off energy is given.", "Spins at the valence edge: the band's two branches lie within 1 meV of each other. Near Γ they part by 2αk, with a linear coefficient α of 0.07 eV Å along [1 0 1], under 0.05 along [0 1 0], and next to nothing at right angles to both. The spins mix Rashba's pattern with Dresselhaus's. Their component along any one axis makes up at most 88% of their squared length, with each direction of k weighted by its splitting squared. Rashba's pattern makes up 29% of the spins' squared length, with the same weights.", "Spins at the conduction edge: the band's two branches lie 6.2 meV apart. The edge lies 0.038 Å⁻¹ from Γ, where time reversal makes them meet, and under 1 meV lower than the band there. Near Γ they part by 2αk, with a linear coefficient α of 0.12 eV Å roughly along [2 0 −3], 0.09 along [0 1 0], and next to nothing at right angles to both. The spins circle round the point at right angles to k, in Rashba's pattern. Their component along any one axis makes up at most 64% of their squared length, with each direction of k weighted by its splitting squared. Rashba's pattern makes up 97% of the spins' squared length, with the same weights.", "The remaining notes are on the crystal's structure and ground state.", "The crystal's relaxation moved far from the starting structure.", "At its size, the gap in r²SCAN is typically 20 to 40% too narrow, by our tests, and can be under half the real one."]}, "run_times": {"this_property": ["r²SCAN+SOC single point with band energies (8 atoms, 40 k-points, with a search for the band edges over many further k-points): 34 s on 16 vCPUs (AMD EPYC)."]}}